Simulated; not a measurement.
{"series": "O in place of the X (X is the site's own atom), at the dangling bond that H131 leaves in a stack of nitrided SiO₂ on Si(110), and in stacks of the same bonding, by the channel's share of Ge", "what_changes": "the channel's share of Ge", "about": "These values are gathered from the members' own records, and the series may have further members that aren't given here. A pair of members is compared in the methods that have both. The methods disagree on it if two put it in opposite orders, each by more than any stated margin, and it's otherwise too close to tell if one is within that margin. Signs are counted likewise. A percentage is null where the mean size is within the margin. Agreement between methods doesn't show that they're right.", "quantities": [{"quantity": "the energy that passivation takes up, in eV, with atoms exchanged with their elements and the Fermi level at mid-gap in the material that each member names", "methods_and_checks": ["Plane-wave PAW DFT, with waves that fade out about a cutoff of 510 eV and end at 561, the one k-point (¼, ¼, ¼) and 0.01 eV of Gaussian smearing. The meta-GGA r²SCAN and the screened hybrid HSE06 each relaxed all the atoms, at a fixed lattice. The learned potential PET-MAD proposed the forms. Each defect is in its lowest held charge, and a group such as OH is whole unless a note says otherwise. A layer's band edges are calculated apart, in the same functional on a k-mesh, and lined up by the potential at its inner atoms. They are the bulk material's, and lack a thin layer's confinement, though a monolayer's are those of the lone sheet. A crystal's have r²SCAN's shift from spin–orbit coupling, which nothing else has, and a glass's lie in the tails of its bands. Against 10 measured activation energies of H₂'s reaction with dangling bonds and of the H's loss, with zero-point terms, HSE06 was 0.35 eV off on average (16% of their size). That missed our marks, but beat predicting no change between like cases. The others' mean misses were: HISS 0.36 eV (17%), r²SCAN 0.39 eV (18%). At the Si and Ge of a channel, its barriers counted from H₂ in the gas were on average 0.33 eV too low (21%), and its energies to free an H atom 0.48 eV too high (18%). Some of the measured barriers count from H₂ dissolved in the oxide, which could move that first error by 0.1 eV (6%) either way. Those are all in Si, SiGe, SiC or SiO₂, and no other material's, passivant's or step's energy was checked. r²SCAN's anharmonic X–H stretches were on average 2.6% from 12 measured ones, some of them on free surfaces. That failed our check, as it did no better between like cases than predicting no change. Against 10 measured levels of dangling bonds at Si and SiC under SiO₂, HSE06 was 0.58 eV off on average (28% of the gap). That failed our check, as it did no better between like cases than predicting no change. On Si its +1/0 levels were on average 0.31 eV too low (28%), and its 0/−1 levels 0.13 eV too high (12%). On SiC those of a C adatom over a second-layer C, which may not be the measured centre, were 2.01 eV too high (62%). Against 46 measured levels of main-group defects in bulk crystals, placed in the middle of such stacks' channels, HSE06 gave a value for 43, and was 0.13 eV off on average (7% of the gap). That missed our marks, but beat predicting no change between like cases. Against 24 measured levels of transition metals placed likewise, HSE06 was 0.18 eV off on average (13% of the gap). That passed our check. Against 9 measured levels in insulators, which are less surely assigned, HSE06 gave a value for 7, and was 0.54 eV off on average (8% of the insulator's calculated gap), mostly too low. That missed our marks, but beat predicting no change between like cases. Against 36 measured valence offsets at insulators, HSE06 was 0.73 eV off on average (36% of their size), mostly too low. That missed our marks, but beat predicting no change between like cases. HSE06's isotropic hyperfine couplings were a median of 22% from 9 measured ones. That missed our marks, but beat predicting no change between like cases."], "members": [{"member": "0%: a dangling bond on N, backed by two Si, with Si", "note": "At mid-gap HSE06 has the charge +1 when bare, and 0 with the passivant. Bare: In HSE06's charge +1 and 0 every held start rebonded, so that the defect left the site at which it was made, or spread into the glass. A level to a charge that stayed includes that rearrangement, which needn't be undone when the carrier returns.", "HSE06": -3.59, "HISS": -3.73, "r²SCAN": -3.53}, {"member": "25%: a dangling bond on N, backed by two Si, with Si₀.₇₅Ge₀.₂₅", "note": "Bare: In HSE06's charge +1 and 0 every held start rebonded, so that the defect left the site at which it was made, or spread into the glass. A level to a charge that stayed includes that rearrangement, which needn't be undone when the carrier returns.", "HSE06": -3.64, "HISS": -3.76, "r²SCAN": -3.55}], "agreement": {"margin": 0.05, "all methods": {"on_each_member's_sign": {"agree": 2, "disagree": 0}, "on_each_pair's_order": {"agree": 0, "disagree": 0, "too_close_to_tell": 1}}, "HISS against HSE06": {"on_each_member's_sign": {"agree": 2, "disagree": 0}, "on_each_pair's_order": {"agree": 0, "disagree": 0, "too_close_to_tell": 1}, "mean_difference": -0.13, "mean_absolute_difference_as_percent_of_the_mean_size": 3.6, "mean_absolute_difference_in_changes_between_members_as_percent_of_their_mean_size": 40.0}, "r²SCAN against HSE06": {"on_each_member's_sign": {"agree": 2, "disagree": 0}, "on_each_pair's_order": {"agree": 0, "disagree": 0, "too_close_to_tell": 1}, "mean_difference": 0.075, "mean_absolute_difference_as_percent_of_the_mean_size": 2.1, "mean_absolute_difference_in_changes_between_members_as_percent_of_their_mean_size": 60.0}}}]}